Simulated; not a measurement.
{"formula": "Mg7Ga3", "space_group": "C2/m", "property": "Bader charges", "method": {"name": "r²SCAN, with Bader's analysis of the density", "program": "our DFT code", "known_error": "In our tests on over 100 crystals, our DFT code's and VASP's mean charges of an element differed by 0.01 e in the median, and by about 0.3 e at most, in perchlorates, where our DFT code's match a calculation with all the electrons."}, "notes": ["Sites are numbered by element in the order of the structure's list, and are given only where an element's atoms differ by 0.05 e or more.", "A Bader charge is not an oxidation state: in a salt it's usually smaller, and in an alloy it also counts how the atoms share the space.", "Our own script averages the atoms' charges, and gives any maximum of the density on a bond between two like atoms of a non-metal or metalloid to those atoms.", "Electrons between the atoms, as in an electride, count as an atom's unless the density has a maximum there."], "structure": {"cell": {"a": 15.047, "b": 4.494, "c": 6.085, "beta": 103.85}, "sites": [["Mg", "2a", 0, 0, 0], ["Mg", "4i", 0.2053, 0, 0.6521], ["Mg", "4i", 0.3759, 0, 0.1154], ["Mg", "4i", 0.4139, 0, 0.6457], ["Ga", "2c", 0, 0, 0.5], ["Ga", "4i", 0.189, 0, 0.1721]], "relaxed_in": "r²SCAN", "starting_structure": "a calculated one from the Alexandria database"}, "values": {"mean_charges_e": {"Mg": 1.32, "Ga": -3.08}, "charges_of_unlike_sites_e": {"Mg1": 1.28, "Mg2": 1.42, "Mg3": 1.24, "Mg4": 1.32, "Ga1": -2.95, "Ga2": -3.14}, "mean_basin_volumes_Å3": {"Mg": 8.9, "Ga": 45.8}}, "ground_state": {"method": "r²SCAN", "program": "our DFT code", "energy_above_hull_meV_per_atom": 42, "magnetic_order": "none"}, "run_times": {"this_property": ["Our DFT code, r²SCAN single point with Bader charges (10 atoms, 450 k-points): 12 s on 16 vCPUs (AMD EPYC)."]}}